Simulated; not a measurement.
{"formula": "HfMnGe", "space_group": "I4/mmm", "property": "relaxed structure and formation energy", "method": {"name": "r²SCAN", "program": "dft", "known_error": "On magnetic metals in our tests, it missed measured formation enthalpies by 0.08 eV per atom and volumes by 2% on average. Its competing phases and elements may have used any of our builds. Put on one zero, their energies agreed within 0.13 meV per atom in nine of ten, but about one magnetic run in fifty ended in another state."}, "notes": ["A learned potential took the relaxation's first steps, and DFT finished it. No distortion of lower symmetry was looked for, except any that an order of spins or orbitals brings, so the crystal may be unstable against one.", "The values with spin–orbit coupling rest on a further run, with no atom moved and the spins started along c. All the others leave it out.", "The hull is built from a list of measured and predicted phases of these elements, in the same method. Most of those were relaxed by a learned potential and then loosely by DFT, which in a few left the potential's cell as it was.", "In our tests the cohesive energies of 22 transition metals missed by 0.4 eV per atom on average, and a compound carries its elements' errors in proportion.", "The states at the Fermi level are averaged over about 0.1 eV.", "The formation energy is relative to hcp Hf, antiferromagnetic δ-Mn (lower in r²SCAN than its usual form) and diamond Ge.", "r²SCAN can give a metal moments that are too large, or that the real one lacks, and can choose the wrong order.", "r²SCAN's large moments on Mn made several metals' volumes over 5% too large in our tests."], "values": {"formation_energy_eV_per_atom": -0.574, "energy_above_hull_meV_per_atom": 57, "cohesive_energy_eV_per_atom": 5.06, "band_gap_eV": 0.0, "states_at_fermi_level_per_eV_per_atom": 0.62, "unenhanced_sommerfeld_coefficient_mJ_per_K2_per_mol_of_atoms": 1.47, "density_g_per_cm3": 10.1, "volume_Å3_per_atom": 16.78, "magnetic_order": "antiferromagnetic", "kind_of_order_is_decided_in_this_method": true, "net_moment_μB_per_formula_unit": 0.0, "formation_energy_with_spin_orbit_eV_per_atom": -0.576, "band_gap_with_spin_orbit_eV": 0.0, "states_at_fermi_level_with_spin_orbit_per_eV_per_atom": 0.63, "dimensions_of_bonding": 3, "is_polar": false, "nearest_neighbours_Å": {"Mn–Ge": 2.62, "Hf–Ge": 2.75}, "neighbours": {"Hf": "5 Ge (4 at 2.75 and 1 at 2.76 Å), 4 Mn at 3.07 Å and 4 Hf at 3.44 Å", "Mn": "4 Ge at 2.62 Å, 4 Mn at 2.69 Å and 4 Hf at 3.07 Å [cuboctahedron]", "Ge": "4 Mn at 2.62 Å and 5 Hf (4 at 2.75 and 1 at 2.76 Å)"}, "shortest_distances_of_other_pairs_Å": {"Ge–Ge": 3.6}, "lowest_mixture_of_other_formulas": [{"formula": "Hf3Mn4Ge4", "space_group": "Immm", "share_of_atoms": 0.458, "formation_energy_eV_per_atom": -0.473, "structure_is_by_analogy": true}, {"formula": "Hf5Ge4", "space_group": "Pnma", "share_of_atoms": 0.375, "formation_energy_eV_per_atom": -0.763, "structure_is_from": "the Materials Project"}, {"formula": "Mn", "share_of_atoms": 0.167}], "energy_above_that_mixture_meV_per_atom": -71}, "structure": {"cell": {"a": 3.798, "c": 13.96}, "sites": [["Hf", "4e", 0, 0, 0.173], ["Mn", "4c", 0, 0.5, 0], ["Ge", "4e", 0, 0, 0.371]], "relaxed_in": "r²SCAN", "before_relaxation": {"source": "a calculated one from the Alexandria database", "space_group": "I4/mmm", "cell": {"a": 3.772, "c": 13.591}, "sites": [["Hf", "4e", 0, 0, 0.1689], ["Mn", "4c", 0, 0.5, 0], ["Ge", "4e", 0, 0, 0.3774]]}}, "notes_on_the_results": {"notes": ["The crystal lies 57 meV per atom above another structure of this formula, one from the Materials Project in space group P-62m. That structure has a formation energy of −0.632 eV per atom and 16.6 Å³ per atom, and is listed with 9 atoms in its primitive cell. On its own mesh of k-points, that structure's gap is zero in r²SCAN. The Materials Project or the COD lists a sample in that space group."]}, "run_times": {"relaxation_and_ground_state": ["The learned potential PET-OMat, first guess at the structure, which DFT may not use (6 atoms): 10 s on 4 vCPUs (Intel Xeon).", "r²SCAN single point, 13 runs: from 9 s (6 atoms, 100 k-points, spin-polarised) to 64 s (12 atoms, 256 k-points, spin-polarised, light settings) on 4 vCPUs (Intel Xeon), summing to 6.9 min.", "r²SCAN single point, 9 runs (spin-polarised): from 12 s (12 atoms, 256 k-points, light settings) to 63 s (24 atoms, 128 k-points, light settings) on 16 vCPUs, summing to 5.1 min.", "r²SCAN relaxation, 6 runs (spin-polarised): from 9 s (6 atoms, 400 k-points, 6 steps) to 2.1 min (24 atoms, 96 k-points, 7 steps) on 16 vCPUs (Intel Xeon), summing to 5.3 min.", "r²SCAN single point with band energies (6 atoms, 1,024 k-points, bands at 363 k-points, spin-polarised): 41 s on 16 vCPUs (Intel Xeon).", "r²SCAN single point with density of states (6 atoms, 243 k-points, 1,944-point k-mesh for the density of states, spin-polarised): 17 s on 16 vCPUs (Intel Xeon).", "r²SCAN+SOC single point with density of states (6 atoms, 243 k-points, 1,944-point k-mesh for the density of states): 35 s on 16 vCPUs (Intel Xeon).", "Together these used 3.7 vCPU-hours."]}}